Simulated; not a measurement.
{"formula": "Sr2Au4Sn3Sb", "space_group": "P-4m2", "property": "Mössbauer parameters", "of": {"nucleus": "121Sb"}, "method": {"name": "r²SCAN", "program": "dft", "known_error": "In our tests its isomer shifts missed 16 measured ones by 0.5 mm/s on average, and its quadrupole couplings missed 83 measured ones of various elements, three of them Sb's, by 10% in the median."}, "notes": ["The parameters are for atoms at rest. Velocities are for the γ ray of 37.13 keV. The coupling is eQVzz, for the ground level's tabulated quadrupole moment Q of −543 mb (Stone, IAEA, INDC(NDS)-0833, 2021).", "The isomer shift is against InSb, from the density at the nucleus by a straight line that is fitted to the measured shifts of 16 sites. In our tests that line put InSb itself at +0.47 mm/s, and not at zero. How well it ranks similar crystals hasn't been tested.", "Spin–orbit coupling is left out, which can move the gradients at and beside Au, Sn and Sb. In our tests it moved some heavy elements' by next to nothing, and Bi's in Bi₂Se₃ by over half."], "values": {"sites": {"Sb": {"isomer_shift_mm_per_s": -1.89, "quadrupole_coupling_mm_per_s": 5.17, "Vzz_1e21_V_per_m2": -11.8, "asymmetry": 0, "Vzz_axis": "along c"}}}, "structure": {"cell": {"a": 4.763, "c": 11.223}, "sites": [["Sr", "2g", 0, 0.5, 0.2375], ["Au", "1a", 0, 0, 0], ["Au", "1b", 0.5, 0.5, 0], ["Au", "2g", 0, 0.5, 0.6365], ["Sn", "1c", 0.5, 0.5, 0.5], ["Sn", "2g", 0, 0.5, 0.8744], ["Sb", "1d", 0, 0, 0.5]], "relaxed_in": "r²SCAN", "starting_structure": "a calculated one from the Alexandria database"}, "ground_state": {"method": "r²SCAN", "program": "dft", "energy_above_hull_meV_per_atom": 47, "magnetic_order": "none"}, "notes_on_the_results": {"notes": ["By Löwdin's projections, Sb's valence shell holds 1.74 s and 3.48 p electrons, of which the p orbital along the axis of Vzz holds 1.28 electrons, and the two across it 1.10 each on average. These counts move charge from anions to cations, so they compare only between sites with like neighbours, and to about 0.03 electron. In our tests an imbalance of under 0.2 electron followed the gradient poorly. In a few test crystals an s electron was worth about −19 mm/s of shift, and a p electron +1."]}, "run_times": {"this_property": ["r²SCAN single point with electric field gradients, 2 runs (10 atoms): 18 s (726 k-points) and 29 s (1,440 k-points) on 16 vCPUs (AMD EPYC).", "r²SCAN single point (10 atoms, 384 k-points): 54 s on 4 vCPUs (AMD EPYC).", "Together these used 16 vCPU-minutes."]}}